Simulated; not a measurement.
{"formula": "K4ScPa3Te8", "space_group": "R-3m", "property": "electric field gradients and quadrupole couplings", "method": {"name": "r²SCAN+rVV10", "program": "dft", "known_error": "In our tests on 74 crystals, none a known magnet or with a U, 83 quadrupole couplings lay typically 10% from the measured ones, but small ones can be far off, and in four salts with nearly degenerate d orbitals Fe's Mössbauer splittings were mostly 1.6 to 3 times too large."}, "notes": ["The gradients are for atoms at rest. Vzz is the tensor's principal value of largest size. A coupling is the size of eQVzz/h, for the isotope's tabulated quadrupole moment Q (Stone, IAEA, INDC(NDS)-0833, 2021). A site's number counts its element's sites in the structure's order.", "Spin–orbit coupling is left out, which can move the gradients at and beside Pa and Te. In our tests it moved some heavy elements' by next to nothing, and Bi's in Bi₂Se₃ by over half.", "The gradients are those of the magnetic state, whose order, uneven filling of the orbitals or slight distortion can give a site a gradient or an asymmetry that the structure's symmetry forbids. Where it makes a site's atoms differ, the largest is given. An NQR line leaves out the hyperfine field of that order, which would split it.", "The remaining notes are on the crystal's structure and ground state.", "Few compounds of Pa have been made, so a missing competing phase is likelier than usual.", "A partly filled 5f shell has several states in r²SCAN, and a calculation can end in one that is up to 0.1 eV per atom above the lowest, with another gap and another ranking of the magnetic orders.", "The ground state's band edges weren't searched for again with spin–orbit coupling, so its gap with that may be too wide. The ground state's two gaps alone don't show whether spin–orbit coupling has inverted the bands.", "r²SCAN+rVV10 can choose the wrong magnetic order, or give one to a crystal that really has none."], "caution": "The crystal's structure or ground state is in some doubt; see the notes after the results.", "values": {"sites": {"K1": {"Vzz_1e21_V_per_m2": -0.98, "asymmetry": 0.0, "isotope": "39K", "quadrupole_coupling_size_MHz": 1.42, "highest_NQR_line_MHz": 0.711}, "K2": {"Vzz_1e21_V_per_m2": -1.04, "asymmetry": 0.54, "isotope": "39K", "quadrupole_coupling_size_MHz": 1.52, "highest_NQR_line_MHz": 0.794}, "Sc": {"Vzz_1e21_V_per_m2": -0.56, "asymmetry": 0.0, "Vzz_axis": "along c", "isotope": "45Sc", "quadrupole_coupling_size_MHz": 2.99, "highest_NQR_line_MHz": 0.642}, "Pa": {"Vzz_1e21_V_per_m2": null}, "Te1": {"Vzz_1e21_V_per_m2": -1.09, "asymmetry": 0.0}, "Te2": {"Vzz_1e21_V_per_m2": 8.39, "asymmetry": 0.19}}}, "structure": {"cell": {"a": 8.775, "c": 24.845}, "sites": [["K", "3a", 0, 0, 0], ["K", "9e", 0.5, 0, 0], ["Sc", "3b", 0, 0, 0.5], ["Pa", "9d", 0.5, 0, 0.5], ["Te", "6c", 0, 0, 0.241], ["Te", "18h", 0.1596, 0.8404, 0.5709]], "relaxed_in": "r²SCAN+rVV10", "starting_structure": "a calculated one from the Alexandria database"}, "ground_state": {"method": "r²SCAN+rVV10", "program": "dft", "energy_above_hull_meV_per_atom": 14, "magnetic_order": "antiferromagnetic"}, "notes_on_the_results": {"notes": ["In 10²¹ V/m², Vzz comes out as −13.6 (asymmetry 0.14) at Pa. That isn't given as a value, since the f shell may be partly filled, and this calculation can't be relied on for which of its orbitals are filled.", "The remaining notes are on the crystal's structure and ground state.", "The ground state's moments on protactinium are the spins alone, without the orbital moments that spin–orbit coupling brings. The real moments on protactinium, and their order, may be quite different, or they may vanish.", "In r²SCAN+rVV10, a gap as narrow as this crystal's is often half the real one, or less."]}, "run_times": {"this_property": ["r²SCAN+rVV10 single point with electric field gradients (32 atoms, 256 k-points, spin-polarised): 7.0 min on 16 vCPUs (Intel Xeon)."]}}